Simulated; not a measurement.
{"material": "amorphous Si₅₈N₃₃O₉ at 2.595 g/cm³", "nominal_atomic_percent": {"N": 33.0, "O": 9.0, "Si": 58.0}, "how_its_cells_were_made": "Learned potentials (NEPs) cooled 6 melts of about 100 atoms (starting temperature 3400 to 4100 K) at 6.3 to 24 K/ps, at the stated density. Of several coolings of each, the amorphous one of lowest energy was annealed by the learned potential PET-MAD. The amorphous ones were 6 from NEP89. VASP, in r²SCAN+rVV10 without spin, then relaxed each glass's atoms at 0 K. Springs hindered gas molecules from forming while it was hot. The density is an input. So fast a quench leaves far more dangling bonds than a real film has, and the composition may really crystallise or unmix.", "cell": "Number 5 of 6. One cell's values scatter about the glass's.", "atoms_in_the_cell": {"N": 32, "O": 9, "Si": 57}, "structure": {"method": "A learned potential's quench, last relaxed in r²SCAN+rVV10 by our DFT code.", "cubic_cell_side_angstrom": 11.196, "positions_angstrom": {"N": [[3.03, 3.33, 5.33], [3.81, 9.73, 9.47], [5.63, 2.38, 6.4], [10.0, 1.32, 7.4], [0.04, 10.05, 6.72], [1.48, 8.58, 8.64], [10.32, 0.46, 0.51], [10.08, 8.64, 4.69], [9.69, 0.32, 4.84], [10.41, 9.96, 9.41], [6.04, 9.28, 7.67], [8.82, 8.89, 7.39], [9.1, 10.0, 2.48], [1.88, 5.92, 8.64], [1.6, 0.09, 8.68], [4.96, 8.62, 5.31], [2.48, 5.99, 5.69], [4.56, 3.33, 10.06], [5.29, 0.73, 8.79], [1.43, 10.05, 11.16], [0.04, 7.27, 6.8], [4.19, 4.63, 7.52], [10.39, 7.25, 9.38], [3.63, 10.69, 6.84], [3.22, 1.03, 10.62], [3.91, 7.43, 7.7], [1.26, 1.16, 6.05], [7.58, 9.58, 4.99], [3.21, 2.12, 7.86], [7.08, 0.36, 6.66], [7.49, 0.37, 0.7], [8.98, 1.69, 2.57]], "O": [[4.98, 5.19, 4.71], [7.56, 4.81, 5.16], [4.26, 7.02, 2.16], [4.15, 2.44, 1.48], [2.99, 4.96, 3.04], [2.77, 5.65, 0.41], [6.74, 7.08, 4.0], [5.09, 4.74, 1.21], [6.27, 6.67, 6.54]], "Si": [[10.78, 0.47, 6.24], [1.34, 2.74, 5.33], [9.57, 8.8, 1.25], [7.82, 8.34, 10.96], [8.98, 0.28, 1.59], [4.79, 10.4, 8.18], [2.8, 1.65, 0.98], [8.94, 4.16, 4.5], [3.37, 4.89, 4.64], [8.84, 2.97, 1.35], [10.28, 8.66, 6.39], [3.09, 6.15, 10.04], [11.06, 5.21, 0.99], [10.8, 4.34, 5.96], [9.92, 2.24, 8.75], [0.61, 7.13, 8.41], [3.11, 8.24, 9.03], [0.73, 2.1, 3.18], [0.75, 6.31, 5.51], [3.72, 8.57, 2.2], [9.66, 4.44, 8.23], [4.86, 4.8, 9.13], [8.98, 5.09, 2.14], [5.54, 9.91, 2.38], [2.38, 0.47, 2.94], [9.94, 5.76, 10.16], [0.56, 10.01, 8.33], [10.5, 2.08, 11.06], [3.77, 5.55, 1.72], [7.87, 6.0, 0.05], [9.3, 8.64, 9.11], [7.25, 4.96, 9.22], [6.39, 5.91, 5.09], [6.46, 1.29, 5.25], [8.7, 1.74, 4.29], [0.31, 7.96, 3.92], [4.06, 1.85, 9.36], [4.07, 3.09, 6.71], [5.3, 7.94, 6.85], [7.11, 2.01, 0.21], [5.17, 3.24, 0.52], [1.89, 8.69, 0.88], [7.69, 2.64, 9.29], [0.96, 3.13, 1.13], [9.11, 9.97, 4.21], [3.9, 10.01, 5.26], [2.53, 10.79, 10.04], [6.43, 1.52, 7.74], [10.84, 10.18, 11.05], [6.31, 8.67, 4.2], [3.08, 5.94, 7.31], [0.15, 7.37, 1.7], [6.44, 10.23, 0.27], [2.4, 0.71, 7.27], [7.46, 9.86, 6.74], [4.71, 0.42, 3.77], [2.14, 9.42, 3.78]]}}, "density": {"method": "It's an input.", "g_per_cm3": 2.59}, "pressure": {"method": "The static pressure at that density, in r²SCAN+rVV10 by our DFT code.", "known_error": "It was within 1.5 GPa of VASP's in 19 films. It depends on the quench, and isn't a prediction of a deposited film's stress.", "gpa": 0.4}, "thermal_conductivity": {"method": "Calculated by the harmonic theory of Allen and Feldman, in r²SCAN+rVV10 without spin, by our plane-wave PAW DFT code. That relaxed the cell's atoms again at its volume, to 0.003 eV/Å, and found its force constants by perturbation theory, at 500 eV and the k-point (¼, ¼, ¼). They were interpolated to 4×4×4 wavevectors. The long-ranged forces of the Born charges are left out in this cell, where the filled and empty levels at that k-point, which may be a defect's, lie within 0.5 eV, and the levels there are smeared by 0.05 eV. A mode's diffusivity sums its couplings to the others by the heat flux, and we gave that sum's delta function a Gaussian's standard deviation of 1.5 meV, which is four spacings of the lower half of the modes. The modes have Bose–Einstein statistics, and the structure is frozen at every temperature. Anharmonicity, the long free paths of sound waves, any electrons' heat and a film's interfaces are left out.", "known_error": "It failed its check, and can read far too low. For 17 films of silicon nitride, silicon and carbon at room temperature, it gave a median 0.7 of the measured value, and 0.4 to 1.0 for eight in ten. It told them apart no better than one constant does. Hydrogenated silicon came out at a third of the measured value, and a bulk diamond-like carbon at under a tenth. Three carbon films read 0.8 to 1.5 at room temperature, and 0.4 to 0.9 at 100 K.", "cautions": ["Some of these results are doubtful; see the notes after them."], "at_300_k_w_per_m_k": 0.795, "along_x_y_and_z_at_300_k_w_per_m_k": [0.737, 0.862, 0.784], "by_temperature_w_per_m_k": {"100 K": 0.383, "150 K": 0.552, "200 K": 0.665, "250 K": 0.742, "300 K": 0.795, "400 K": 0.86, "500 K": 0.897, "600 K": 0.919}, "notes_on_the_results": {"cautions": ["In this cell, halving or doubling the Gaussian changes the value at 100 K by 10%."]}}, "run_times": ["r²SCAN+rVV10 relaxation, perturbation theory and Allen–Feldman sums in our DFT code (98 atoms): 423 s on 16 vCPUs (AMD EPYC)."]}